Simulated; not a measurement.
{"formula": "Rb3CaSn2Cl9", "space_group": "P-3m1", "property": "band gap", "method": {"name": "HSE06, without phonons or spin–orbit coupling, but for the values that name the coupling", "program": "dft", "known_error": "In our tests on 31 oxides and halides of Zn, Cd, Ga, In, Ge, Sn or Sb, HSE06's gap was nearly always narrower than the measured one, by 0.55 eV on average."}, "notes": ["The change that spin–orbit coupling makes to the gap is from HSE06 made self-consistent with it."], "values": {"band_gap_eV": 3.08, "gap_type": "direct", "valence_top_at": "Γ", "conduction_bottom_at": "Γ", "least_direct_gap_eV": 3.08, "band_gap_with_spin_orbit_eV": 2.89, "least_direct_gap_with_spin_orbit_eV": 2.89}, "structure": {"cell": {"a": 7.71, "c": 9.476}, "sites": [["Rb", "1a", 0, 0, 0], ["Rb", "2d", "1/3", "2/3", 0.3462], ["Ca", "1b", 0, 0, 0.5], ["Sn", "2d", "1/3", "2/3", 0.8316], ["Cl", "3e", 0.5, 0, 0], ["Cl", "6i", 0.1637, 0.8363, 0.6616]], "relaxed_in": "r²SCAN+rVV10", "starting_structure": "a calculated one from the Alexandria database"}, "ground_state": {"method": "r²SCAN+rVV10", "program": "dft", "energy_above_hull_meV_per_atom": 69, "band_gap_eV": 2.63, "band_gap_with_spin_orbit_eV": 2.43, "magnetic_order": "none"}, "run_times": {"this_property": ["HSE06 single point with band energies (15 atoms, 18 k-points, bands at 1 k-point): 33 s on 16 vCPUs (Intel Xeon).", "HSE06 single point (15 atoms, 9 k-points): 6 s on 16 vCPUs (AMD EPYC).", "HSE06+SOC single point (15 atoms, 9 k-points): 45 s on 16 vCPUs (Intel Xeon).", "Together these used 22 vCPU-minutes."]}}